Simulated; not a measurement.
{"formula": "Li2MnTi2S6", "space_group": "C2/m", "property": "relaxed structure and formation energy", "method": {"name": "r²SCAN", "program": "dft", "known_error": "On compounds other than oxides and halides in our tests, it missed measured formation enthalpies by 0.06 eV per atom and volumes by 1.6% on average. Its competing phases and elements may have used any of our builds. Put on one zero, their energies agreed within 0.13 meV per atom in nine of ten, but about one magnetic run in fifty ended in another state."}, "notes": ["A learned potential took the relaxation's first steps, and DFT finished it. No distortion of lower symmetry was looked for, except any that an order of spins or orbitals brings, so the crystal may be unstable against one.", "The hull is built from a list of measured and predicted phases of these elements, in the same method. Most of those were relaxed by a learned potential and then loosely by DFT, which in a few left the potential's cell as it was.", "In our tests the cohesive energies of 22 transition metals missed by 0.4 eV per atom on average, and a compound carries its elements' errors in proportion.", "A label such as S1 counts that element's sites, in the structure's order.", "The formation energy is relative to bcc Li, antiferromagnetic δ-Mn (lower in r²SCAN than its usual form), ω-Ti (lower in r²SCAN than its usual form) and orthorhombic S₈.", "Our list of phases has no other structure of this formula, so none was compared.", "r²SCAN can choose the wrong magnetic order, or give one to a crystal that really has none."], "caution": "Some of these results are doubtful; see the notes after them.", "values": {"formation_energy_eV_per_atom": -1.447, "energy_above_hull_meV_per_atom": 12, "cohesive_energy_eV_per_atom": 4.49, "band_gap_eV": 0.23, "gap_is_direct": false, "least_direct_gap_eV": 0.37, "density_g_per_cm3": 3.01, "volume_Å3_per_atom": 17.89, "magnetic_order": "ferromagnetic", "kind_of_order_is_decided_in_this_method": true, "net_moment_μB_per_formula_unit": 5.0, "dimensions_of_bonding": 3, "is_polar": false, "nearest_neighbours_Å": {"Ti–S": 2.43, "Mn–S": 2.5, "Li–S": 2.58}, "neighbours": {"Li": "6 S (2 at 2.58, 2 at 2.62 and 2 at 2.63 Å) [LiS₆ octahedron, angles 83 to 96°]", "Mn": "6 S (2 at 2.50 and 4 at 2.55 Å) [MnS₆ octahedron, angles 86 to 94°]", "Ti": "6 S (2 at 2.43, 2 at 2.44 and 2 at 2.45 Å) [TiS₆ octahedron]", "S1": "2 Ti at 2.45 Å, 1 Mn at 2.50 Å and 2 Li at 2.63 Å", "S2": "2 Ti at 2.43 and 2.44 Å, 1 Mn at 2.55 Å and 2 Li at 2.58 and 2.62 Å"}, "shortest_distances_of_other_pairs_Å": {"Li–Li": 3.5, "Mn–Ti": 3.52, "Ti–Ti": 3.52, "Li–Mn": 3.64, "Li–Ti": 3.65}, "lowest_mixture_of_other_formulas": [{"formula": "Li2TiS3", "space_group": "C2/m", "share_of_atoms": 0.496, "formation_energy_eV_per_atom": -1.552, "structure_is_from": "Alexandria"}, {"formula": "LiTi6S12", "space_group": "C2/m", "share_of_atoms": 0.314, "formation_energy_eV_per_atom": -1.544, "structure_is_by_analogy": true}, {"formula": "MnS", "space_group": "F-43m", "share_of_atoms": 0.165, "formation_energy_eV_per_atom": -1.12, "structure_is_from": "the Materials Project"}, {"formula": "MnS2", "space_group": "P-3m1", "share_of_atoms": 0.025, "formation_energy_eV_per_atom": -0.782, "structure_is_by_analogy": true}], "energy_above_that_mixture_meV_per_atom": 12}, "structure": {"cell": {"a": 6.075, "b": 10.685, "c": 6.39, "beta": 108.38}, "sites": [["Li", "4g", 0, 0.1639, 0], ["Mn", "2c", 0, 0, 0.5], ["Ti", "4h", 0, 0.3337, 0.5], ["S", "4i", 0.2659, 0, 0.2712], ["S", "8j", 0.2471, 0.1746, 0.7297]], "relaxed_in": "r²SCAN", "before_relaxation": {"source": "a calculated one from the Alexandria database", "space_group": "C2/m", "cell": {"a": 5.873, "b": 10.18, "c": 6.533, "beta": 107.41}, "sites": [["Li", "4g", 0, 0.1691, 0], ["Mn", "2c", 0, 0, 0.5], ["Ti", "4h", 0, 0.3339, 0.5], ["S", "4i", 0.2447, 0, 0.2717], ["S", "8j", 0.2365, 0.1608, 0.7274]]}}, "notes_on_the_results": {"notes": ["Through its 6 S, Li shares edges with 3 Li, 2 Mn and 4 Ti, and corners with 2 Mn and 4 Ti. Through its 6 S, Mn shares edges with 4 Li and 6 Ti, and corners with 4 Li. Through its 6 S, Ti shares edges with 4 Li, 3 Mn and 3 Ti, and corners with 4 Li.", "The MnS in the mixture lies 45 meV per atom below its usual form, which is in space group Fm-3m (COD 9008675).", "The band gap runs from the top of the valence bands at the zone-boundary point k = (0.5, 0.5, 0) in the majority spin to the bottom of the conduction bands at the zone-boundary point k = (0, 1, 0) in the other. The least direct gap within one spin lies at the zone-boundary point k = (0, 1, 0). Here k is in the reciprocal axes of the conventional cell.", "Calculated moments can open a gap as narrow as this crystal's in one that is really a metal, as r²SCAN's do in TaSe₂, though a real gap may also be wider."]}, "run_times": {"relaxation_and_ground_state": ["The learned potential PET-OMat, first guess at the structure, which DFT may not use (11 atoms): 9 s on 4 vCPUs (AMD EPYC).", "r²SCAN single point, 2 runs (11 atoms, spin-polarised): 15 s (4×4×4 k-mesh, light settings) and 31 s (60 k-points) on 4 vCPUs (Intel Xeon).", "r²SCAN single point, 7 runs (spin-polarised): from 7 s (22 atoms, 32 k-points, light settings) to 24 s (22 atoms, 96 k-points) on 16 vCPUs (Intel Xeon), summing to 84 s.", "r²SCAN relaxation (11 atoms, 245 k-points, spin-polarised, 8 steps): 34 s on 16 vCPUs (Intel Xeon).", "r²SCAN single point (22 atoms, 100 k-points, spin-polarised): 3.9 min on 16 vCPUs (Intel Xeon).", "r²SCAN single point with band energies, 3 runs (11 atoms, 192 k-points, spin-polarised): from 14 s (bands at 17 k-points) to 25 s (bands at 215 k-points) on 16 vCPUs (Intel Xeon), summing to 55 s.", "Together these used 1.9 vCPU-hours."]}}